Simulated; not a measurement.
{"formula": "Sc4AsSe2", "space_group": "Cmcm", "property": "plasma frequency and Fermi velocity", "method": {"name": "r²SCAN", "program": "The DFT code and BoltzTraP2 26.3.1", "known_error": "In our tests on 28 metals, its plasma frequencies missed the measured ones by 13% in the median and were mostly too high, most of all in the magnets Fe and FeSn, at 1.7 and 2.6 times the measured."}, "notes": ["BoltzTraP2 interpolated the bands from 332 irreducible k-points. The sums over the Fermi surface are at 300 K, without spin–orbit coupling. The plasma frequency is Drude's, unscreened. All electrons are taken to have one mean free path λ, which isn't calculated. Correlations that make electrons heavier are left out."], "values": {"plasma_frequency_eV": 2.06, "rms_fermi_velocity_1e5_m_per_s": 2.27, "resistivity_times_mean_free_path_1e-16_ohm_m2": 28.3, "lowest_plasma_frequency_eV": 1.84, "highest_plasma_frequency_eV": 2.24, "resistivity_times_mean_free_path_along_best_axis_1e-16_ohm_m2": 24.9, "resistivity_times_mean_free_path_along_worst_axis_1e-16_ohm_m2": 33.9}, "structure": {"cell": {"a": 3.766, "b": 12.347, "c": 12.634}, "sites": [["Sc", "4a", 0, 0, 0], ["Sc", "4c", 0, 0.4461, 0.25], ["Sc", "8f", 0, 0.2798, 0.6282], ["As", "4c", 0, 0.1022, 0.25], ["Se", "8f", 0, 0.361, 0.0628]], "relaxed_in": "r²SCAN", "starting_structure": "a calculated one from the Alexandria database"}, "ground_state": {"method": "r²SCAN", "program": "dft", "energy_above_hull_meV_per_atom": 86, "magnetic_order": "none"}, "notes_on_the_results": {"notes": ["The plasma frequency is 2.24 eV along c, 2.08 along b and 1.84 along a, with a root mean square of 2.06. On their own k-mesh, these sums have 0.66 states per eV and atom at the Fermi level.", "The resistivity times λ is 24.9 × 10⁻¹⁶ Ω m² along c, 27.5 along b and 33.9 along a, with a harmonic mean of 28.3."]}, "run_times": {"this_property": ["r²SCAN single point with band energies, 5 runs (14 atoms, 192 k-points): from 11 s (bands at 54 k-points) to 37 s (bands at 320 k-points) on 16 vCPUs (AMD EPYC), summing to 2.2 min.", "BoltzTraP2, band interpolation and Boltzmann transport, 3 runs (14 atoms, 8 bands): from 3 s (54 irreducible k-points) to 3 s (332 irreducible k-points) on 4 vCPUs (Intel Xeon), summing to 9 s.", "Together these used 36 vCPU-minutes."]}}